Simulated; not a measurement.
{"formula": "MnNi4Zn", "space_group": "C2/m", "property": "orbital make-up of the electronic states", "method": {"name": "r²SCAN, with Löwdin's projections of the states", "program": "our DFT code", "known_error": "In our tests on 61 crystals, our DFT code and VASP agreed within 0.05 eV on a centre and 1 point on a share nine times in ten, but another choice of orbitals often changes a share by 10 to 60% of itself, and typically moves a centre by 0.1 eV, or by 0.3 for an early metal's d and 0.7 for a metal's p."}, "notes": ["Our DFT code projects the states on free atoms' orbitals, made orthogonal by Löwdin's method, and our own script averages over energy, so counts and shares are approximate.", "A shell's centre is the mean energy of the middle 80% of its filled states, over all its element's atoms, and its marks are the means around their 10% and 90% points. Its count includes its share of the bonds, so a formally empty shell has one too.", "In our tests against measurement (in arXiv:1505.05245 and arXiv:2007.11150), r²SCAN put the d states of Zn and Cd 1.6 to 3.2 eV too high.", "Energies are from the Fermi level, and states are counted down to −12 eV, or −17 for Zn 3d. A shell may have gaps between its marks, so its centre is a mean and needn't be a level. Weight in a distant band can pull a mark far out, and the centre too.", "Densities of states are of both spins, and are converged to about 5%, except beside narrow peaks and in dips. Those at the Fermi level are averaged over about 0.1 eV, so beside a steep edge they take in its tail.", "The rest of the states lies in shells that aren't named, such as most elements' outer s, or in no orbital, as between the atoms. Most metals' empty p shells aren't projected on, so their neighbours' counts and shares take in part of that weight.", "The remaining notes are on the crystal's structure and ground state.", "A non-collinear magnetic order, of which none was calculated, may be lower.", "r²SCAN can give a metal moments that are too large, or that the real one lacks, and can choose the wrong order."], "caution": "The crystal's structure or ground state is in some doubt; see the notes after the results.", "structure": {"cell": {"a": 8.107, "b": 3.457, "c": 5.134, "beta": 108.69}, "sites": [["Mn", "2a", 0, 0, 0], ["Ni", "4i", 0.3334, 0, 0.1703], ["Ni", "4i", 0.3329, 0, 0.665], ["Zn", "2c", 0, 0, 0.5]], "relaxed_in": "r²SCAN", "starting_structure": "a calculated one from the Alexandria database"}, "values": {"filled_shells": {"Mn 3d": {"electrons_per_atom": 5.7, "centre_eV": -2.68, "lower_mark_eV": -4.5, "upper_mark_eV": -0.8}, "Ni 3d": {"electrons_per_atom": 8.9, "centre_eV": -1.89, "lower_mark_eV": -3.6, "upper_mark_eV": -0.5}, "Zn 3d": {"electrons_per_atom": 9.9, "centre_eV": -7.44, "lower_mark_eV": -7.6, "upper_mark_eV": -6.8}}, "states_at_the_fermi_level_per_eV_per_atom": 0.71, "mean_states_per_eV_per_atom_in_ranges_from_the_fermi_level": {"−1.5 to 0 eV": 1.83, "−0.3 to 0 eV": 1.23, "0 to 0.3 eV": 0.65, "0 to 1.5 eV": 0.48}, "shares_at_the_fermi_level_percent": {"Ni 3d": 77, "Mn 3d": 7, "the rest": 16}, "states_at_the_fermi_level_per_eV_per_atom_of_its_element": {"Mn 3d": 0.29, "Ni 3d": 0.83, "Zn 3d": 0.018}}, "ground_state": {"method": "r²SCAN", "program": "our DFT code", "energy_above_hull_meV_per_atom": 101, "magnetic_order": "ferromagnetic", "kind_of_order_is_decided_in_this_method": false}, "notes_on_the_results": {"notes": ["Within 1.5 eV of the Fermi level the density of states, per eV and atom and averaged over about 0.1 eV, is highest (2.33) at the lower end of that range. Within 1.5 eV of the Fermi level it is lowest (0.34) at +1.20 eV.", "The remaining notes are on the crystal's structure and ground state.", "The magnetic order is undecided, since the lowest states are too close to rank with confidence."]}, "run_times": {"this_property": ["Our DFT code, r²SCAN single point with density of states (6 atoms, 847 k-points, 6,174-point k-mesh for the density of states, spin-polarised): 80 s on 16 vCPUs (AMD EPYC)."]}}